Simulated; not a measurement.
{"formula": "Ba4SrBi3O12", "space_group": "C2/m", "property": "electric field gradients and quadrupole couplings", "method": {"name": "r²SCAN", "program": "dft", "known_error": "In our tests on 74 crystals, 83 quadrupole couplings of various elements lay typically 10% from the measured ones, and within 25% four times in five, though small ones can be far off."}, "notes": ["The gradients are for atoms at rest. Vzz is the tensor's principal value of largest size. A coupling is the size of eQVzz/h, for the isotope's tabulated quadrupole moment Q (Stone, IAEA, INDC(NDS)-0833, 2021, and for Bi arXiv:2503.19488). A site's number counts its element's sites in the structure's order. The gradients are calculated with harder PAW data than usual, which can change the gradients at elements other than Bi by about a tenth.", "Spin–orbit coupling is left out, which can move the gradients at and beside Bi. In our tests it moved some heavy elements' by next to nothing, and Bi's in Bi₂Se₃ by over half."], "caution": "Some of these results are doubtful; see the notes after them.", "structure": {"cell": {"a": 10.691, "b": 6.12, "c": 10.652, "beta": 108.66}, "sites": [["Ba", "4i", 0.1294, 0, 0.3736], ["Ba", "4i", 0.3721, 0, 0.121], ["Sr", "2a", 0, 0, 0], ["Bi", "2d", 0, 0.5, 0.5], ["Bi", "4i", 0.2443, 0, 0.7469], ["O", "4i", 0.0918, 0, 0.824], ["O", "4i", 0.4009, 0, 0.6525], ["O", "8j", 0.1406, 0.2468, 0.6025], ["O", "8j", 0.1583, 0.2601, 0.1234]], "relaxed_in": "r²SCAN", "starting_structure": "a guess, made by putting other elements into another crystal's structure, and relaxing or resizing it with learned potentials"}, "values": {"sites": {"Ba1": {"Vzz_1e21_V_per_m2": -7.88, "asymmetry": 0.32, "isotope": "137Ba", "quadrupole_coupling_size_MHz": 44.9, "highest_NQR_line_MHz": 22.8}, "Ba2": {"Vzz_1e21_V_per_m2": 3.92, "asymmetry": 0.69, "isotope": "137Ba", "quadrupole_coupling_size_MHz": 22.3, "highest_NQR_line_MHz": 12.0}, "Sr": {"Vzz_1e21_V_per_m2": -4.27, "asymmetry": 0.84, "isotope": "87Sr", "quadrupole_coupling_size_MHz": 31.5, "highest_NQR_line_MHz": 4.93}, "Bi1": {"Vzz_1e21_V_per_m2": 5.14, "asymmetry": 0.41, "Vzz_axis": "at 59° to its shortest bond (to O)", "isotope": "209Bi", "quadrupole_coupling_size_MHz": 52.5, "highest_NQR_line_MHz": 8.62}, "Bi2": {"Vzz_1e21_V_per_m2": 3.76, "asymmetry": 0.38, "Vzz_axis": "at 58° to its shortest bond (to O)", "isotope": "209Bi", "quadrupole_coupling_size_MHz": 38.4, "highest_NQR_line_MHz": 6.32}, "O1": {"Vzz_1e21_V_per_m2": 9.1, "asymmetry": 0.22, "isotope": "17O", "quadrupole_coupling_size_MHz": 5.63, "highest_NQR_line_MHz": 1.67}, "O2": {"Vzz_1e21_V_per_m2": 14.2, "asymmetry": 0.0, "isotope": "17O", "quadrupole_coupling_size_MHz": 8.79, "highest_NQR_line_MHz": 2.64}, "O3": {"Vzz_1e21_V_per_m2": 13.9, "asymmetry": 0.04, "isotope": "17O", "quadrupole_coupling_size_MHz": 8.59, "highest_NQR_line_MHz": 2.58}, "O4": {"Vzz_1e21_V_per_m2": 9.23, "asymmetry": 0.06, "isotope": "17O", "quadrupole_coupling_size_MHz": 5.71, "highest_NQR_line_MHz": 1.71}}}, "ground_state": {"method": "r²SCAN", "program": "dft", "energy_above_hull_meV_per_atom": 0, "magnetic_order": "none"}, "notes_on_the_results": {"notes": ["By Löwdin's projections, Bi1's p orbital along the axis of Vzz holds 0.55 electrons, and the two across it 0.55 each on average; Bi2's p orbital along the axis of Vzz holds 0.57 electrons, and the two across it 0.57 each on average. These counts move charge from anions to cations, so they compare only between sites with like neighbours, and to about 0.03 electron. In our tests an imbalance of under 0.2 electron followed the gradient poorly.", "At Ba1, Ba2, Sr, O1, O2, O3 and O4, a coarser mesh of k-points may change the gradient by up to a quarter, or by 0.04 × 10²¹ V/m² where it is small.", "Where the asymmetry is near 1, Vzz's sign and axis say little.", "The remaining notes are on the crystal's structure and ground state.", "Learned potentials relaxed some other structures of this formula and put them higher, and DFT didn't calculate them, so one may still be lower.", "By the formula's charges, its Bi has a partly filled s shell, so in the real crystal those ions may split into two valences and open a gap. In our tests BaBiO₃, SrBiO₃ and BiO₂ were metals with one Bi site, but had gaps in lower forms with two."]}, "run_times": {"this_property": ["r²SCAN single point with electric field gradients, 2 runs (20 atoms, 800 eV cutoff): 27 s (256 k-points) and 66 s (605 k-points) on 16 vCPUs (AMD EPYC).", "r²SCAN single point (20 atoms, 256 k-points): 14 s on 16 vCPUs (AMD EPYC).", "Together these used 29 vCPU-minutes."]}}